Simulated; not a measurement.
{"subject": "Diffusion of one Mo adatom on Ru(0001) with Mo in a quarter of its top layer", "series": ["Adatoms on Ru(0001) with Mo in a quarter of its top layer, in which the adatom changes", "Mo adatoms on Ru(0001), with a solute in a quarter of its top layer, in which the solute changes"], "substrate": "The cell has Mo₄Ru₆₀ and one adatom, in 10.79 × 10.79 Å at 60°, and is 21.9 Å high. It was cut from the hcp crystal (a = 2.697 Å in r²SCAN+rVV10, and r²SCAN+rVV10's c/a of 1.577), with close-packed rows along x, and its lowest 32 atoms are held. The added element's arrangement is a chosen model, p(2×2), and wasn't compared with others, such as mixed, clustered or misfitted ones. The clean slab was relaxed in each semilocal method, also from one random shake, which found nothing lower by over 0.02 eV. No other reconstruction was tried, whatever the real face does.", "method": {"r²SCAN+rVV10": "Plane-wave PAW in the DFT code, with a cutoff of 450 eV (the middle of a smooth one), 3 × 3 k-points centred on Γ, Gaussian smearing of 0.15 eV extrapolated to zero, and a dipole correction. Sites and saddles were run without spin, unless a test of each found a lower magnetic state. Each site and saddle is converged to 0.03 eV/Å on DFT's own forces, and each saddle's DFT curvature along its path is negative or nearly zero, unless a doubt says otherwise. Forces had an SCF tolerance of 1e-6 eV an atom, which is looser than the default. Each energy had the default, and the program's search for lower electronic states.", "PBEsol": "Converged in the same way at its own lattice constant (-0.2%), with a cutoff of 420 eV. Its points began at r²SCAN+rVV10's, and it had no search of its own for other sites or paths.", "RPBE": "Converged in the same way at its own lattice constant (+1.4%), with a cutoff of 420 eV. Its points began at r²SCAN+rVV10's, and it had no search of its own for other sites or paths.", "search": "The learned potential PET-MAD-S v1.6.0 and then PET-OMAD-S v1.0.0, corrected to this case's 13 r²SCAN+rVV10 points, proposed the structures. From 9 unlike places it found 3 sites and traced 1 path between sites, and 1 exchange with one surface atom, of which DFT followed the lowest if it came within about 0.6 eV of the hops. Every energy here is DFT's, but which sites a saddle joins, and the stability of each point in other directions, rest on that corrected potential. An exchange that DFT didn't follow can still end far below the adatom's lowest site.", "left_out": "The energies have no zero-point or thermal part, and no spin–orbit coupling. The cell is neutral, and the surface has no defects but those named."}, "known_errors": ["No measurement on a strained, capped, alloyed or partly covered metal was compared. Against 87 measured barriers on flat faces, mostly of metals, r²SCAN+rVV10's median error is 26% (0.08 eV), more often too high than too low, which misses our mark of 20%. Between cases that share an adatom or a substrate and differ by over 0.1 eV, it has the right order in 169 of 186 pairs, with a mean error of 47% of the mean difference. The measurements have errors too, and those of different laboratories sometimes differ severalfold. On the 67 that all three have, the median errors are 25% in r²SCAN+rVV10, 26% in PBEsol and 19% in RPBE.", "Against 26 measured adsorption energies of metal atoms, nearly all on metals, r²SCAN+rVV10's median error is 26% (0.53 eV; always guessing the measured median gives 15%), and it binds too strongly in 21. That misses our mark of 10%.", "A harder search from other starts, begun on another potential, was made for 24 random cases of this sort. It changed none of 31 barriers by over 0.03 eV, and 2 more had a value in only one of the searches. Rearranged structures are only met by chance, and it met one over 0.1 eV below the usual search's lowest in 1 of those cases. In one its lowest site was 1.6 eV (20%) higher.", "In 15 random cases on flat metals, two more layers with a finer k-mesh and more vacuum changed barriers by a mean of 0.01 eV (2% of their mean size) and at most 0.03 eV, and adsorption energies by a mean of 0.04 eV (1% or less of their mean size) and at most 0.14 eV. In 1 case the larger cell gave no barrier. In one more the two cells' lowest sites were unlike structures, 2.8 eV apart.", "In 11 random cases on flat metals, a wider cell changed barriers by a mean of 0.01 eV (3% of their mean size) and at most 0.07 eV, and adsorption energies by a mean of 0.04 eV (1% of their mean size) and at most 0.11 eV. In one more the two cells' lowest sites were unlike structures, 1.1 eV apart."], "meanings": "An adsorption energy is from the clean slab and the free atom, and is negative where the atom binds. A barrier for hopping is the highest saddle on the lowest route that was found from the adatom's lowest site to a copy of it, less that site's energy. A structure counts as rearranged, and not as a site, if an atom of the slab has left its place, or if the adatom lies over 2 Å below where it would touch the slab from above (by covalent radii).", "energies_eV": {"barrier for hopping, in the easiest direction": {"r²SCAN+rVV10": 0.999, "PBEsol": 0.98, "RPBE": 0.894}, "adsorption energy": {"r²SCAN+rVV10": -5.202, "PBEsol": -6.262, "RPBE": -4.928}}, "agreement_between_methods": ["The barrier for hopping spans 0.105 eV among these 3 methods, or 11% of their mean size.", "The adsorption energy spans 1.334 eV among these 3 methods, or 24% of their mean size.", "They agree on the sign of each energy that more than one of them gives."], "rates_per_second": {"about": "At 25, 100, 250 and 400 °C, for crossing one copy of that saddle from the site that its barrier counts from, by transition-state theory with no tunnelling or recrossing. Every method takes r²SCAN+rVV10's prefactors, which treat the adatom alone, on a held slab, as a quantum harmonic oscillator. The prefactors haven't been checked against measurements, and an error of 0.1 eV in a barrier changes a rate 49-fold at 25 °C and 5.6-fold at 400 °C.", "hopping, in the easiest direction": {"prefactor": "3.8e12, 3.8e12, 3.8e12, 3.7e12 (from vibrations of 3.6, 3.6 and 7.7 THz at the site, and 3.7 and 7.3 THz across the saddle)", "r²SCAN+rVV10": "4.9e-5, 1.2e-1, 8.9e2, 1.2e5", "PBEsol": "1.0e-4, 2.2e-1, 1.4e3, 1.7e5", "RPBE": "2.9e-3, 3.2e0, 9.2e3, 7.6e5", "fastest_over_slowest": "60, 26, 10, 6.1"}}, "routes_in_r²SCAN+rVV10": {"barrier for hopping, in the easiest direction": "Routes of this height span the whole plane. On the corrected potential one of them has 2 moves, of 2.7 and 2.7 Å, and advances by (2.7, 4.7) Å."}, "sites_and_saddles_in_r²SCAN+rVV10": {"lowest site": {"place": "an hcp hollow (above an atom of the second layer)", "nearest_neighbours_A": "3 Ru at 2.34", "height_over_the_clean_slab's_outermost_atom_A": 1.74, "most_displaced_atom_of_the_slab": "Ru, by 0.13 Å", "adatom's_Bader_charge_e": 0.47, "adatom's_Hirshfeld_moment_muB": 0.0, "change_in_the_work_function_eV": -0.66, "atoms_around_the_adatom_A": "Mo 0.00 0.00 0.00; Ru -1.42 -0.82 -1.66; Ru 0.00 1.64 -1.66; Ru 1.42 -0.82 -1.66; Mo 0.00 -3.13 -1.72; Mo 2.71 1.56 -1.72; Mo -2.71 1.56 -1.72; Ru 0.00 0.00 -3.83"}, "saddle of the hop": {"energy_over_the_lowest_site_eV": 0.999, "place": "0.3 Å from a bridge", "nearest_neighbours_A": "1 Ru at 2.24, 1 Mo at 2.38, 1 Ru at 2.64", "height_over_the_clean_slab's_outermost_atom_A": 1.8, "most_displaced_atom_of_the_slab": "Mo, by 0.15 Å", "adatom's_Bader_charge_e": 0.32, "adatom's_Hirshfeld_moment_muB": 0.0, "change_in_the_work_function_eV": -0.6, "adatom's_rough_share_of_the_motion_along_the_path": 0.93, "atoms_around_the_adatom_A": "Mo 0.00 0.00 0.00; Ru -0.93 1.01 -1.77; Mo 0.54 -1.53 -1.74; Ru 1.81 0.90 -1.70; Ru -2.22 -1.42 -1.75; Ru 0.48 3.26 -1.81; Ru 3.19 -1.42 -1.80; Ru -0.87 -0.63 -3.88; Ru -3.60 0.94 -1.81"}, "other site 1": {"energy_over_the_lowest_site_eV": 0.447, "place": "an hcp hollow (above an atom of the second layer)", "nearest_neighbours_A": "2 Ru at 2.33, 1 Mo at 2.49", "height_over_the_clean_slab's_outermost_atom_A": 1.77, "most_displaced_atom_of_the_slab": "Mo, by 0.12 Å", "adatom's_Bader_charge_e": 0.34, "adatom's_Hirshfeld_moment_muB": 0.0, "change_in_the_work_function_eV": -0.62, "atoms_around_the_adatom_A": "Mo 0.00 0.00 0.00; Ru -0.14 1.56 -1.72; Ru 1.28 -0.90 -1.72; Mo -1.57 -0.91 -1.70; Ru 2.58 1.49 -1.76; Ru -2.83 1.48 -1.76; Ru -0.13 -3.19 -1.76; Ru -0.14 -0.08 -3.87"}}, "clean_surface": {"work_function_eV": {"r²SCAN+rVV10": 5.12, "PBEsol": 5.12, "RPBE": 4.78}, "top_layer's_d_band_centre_from_the_Fermi_level_eV": {"r²SCAN+rVV10": {"Mo": -0.35, "Ru": -1.5}}}, "free_atom": {"moment_muB": {"r²SCAN+rVV10": 6.0, "PBEsol": 6.0, "RPBE": 6.0}}, "run_times": ["r²SCAN+rVV10 relaxation of a bulk metal in the DFT code (2 atoms): 12 s on 8 vCPUs (AMD EPYC).", "r²SCAN+rVV10 relaxation of a clean slab (64 atoms): 632 s on 16 vCPUs (AMD EPYC).", "search for sites and paths on the learned potential PET-MAD-S v1.6.0 (65 atoms): 300 s on 8 vCPUs (Intel Xeon).", "r²SCAN+rVV10 single points that steer the search in the DFT code, 4 runs (65 atoms): 50 to 668 s each on 16 vCPUs (AMD EPYC, AMD EPYC 9755, Intel Xeon).", "search for sites and paths on the learned potential PET-OMAD-S v1.0.0, corrected to the DFT points so far, 3 runs (65 atoms): 77 to 198 s each on 8 vCPUs (AMD EPYC).", "r²SCAN+rVV10 points that settle a minimum, and its search for lower states, in the DFT code, 2 runs (65 atoms): 1,108 to 1,449 s each on 16 vCPUs (AMD EPYC, Intel Xeon 6975P-C).", "r²SCAN+rVV10 points that settle a saddle, and its search for lower states, in the DFT code (65 atoms): 987 s on 16 vCPUs (AMD EPYC).", "r²SCAN+rVV10 single point of a clean slab, with the search for lower states, in the DFT code (64 atoms): 718 s on 16 vCPUs (AMD EPYC).", "r²SCAN+rVV10 states of a free atom in the DFT code (1 atoms): 25 s on 8 vCPUs (AMD EPYC).", "r²SCAN+rVV10 single points for the adatom's vibrations in the DFT code, 2 runs (65 atoms): 168 to 258 s each on 16 vCPUs (AMD EPYC, Intel Xeon).", "PBEsol relaxation of a bulk metal in the DFT code (2 atoms): 8 s on 8 vCPUs (AMD EPYC).", "PBEsol relaxation of a clean slab, 2 runs (64 atoms): 23 to 190 s each on 16 vCPUs (AMD EPYC).", "PBEsol single point of a clean slab, with the search for lower states, in the DFT code (64 atoms): 197 s on 16 vCPUs (AMD EPYC).", "PBEsol states of a free atom in the DFT code (1 atoms): 10 s on 8 vCPUs (AMD EPYC).", "PBEsol points that settle a minimum, and its search for lower states, in the DFT code (65 atoms): 710 s on 16 vCPUs (Intel Xeon).", "PBEsol points that settle a saddle, and its search for lower states, in the DFT code (65 atoms): 854 s on 16 vCPUs (Intel Xeon).", "RPBE relaxation of a bulk metal in the DFT code (2 atoms): 8 s on 8 vCPUs (AMD EPYC).", "RPBE relaxation of a clean slab, 2 runs (64 atoms): 21 to 209 s each on 16 vCPUs (AMD EPYC).", "RPBE single point of a clean slab, with the search for lower states, in the DFT code (64 atoms): 215 s on 16 vCPUs (AMD EPYC).", "RPBE states of a free atom in the DFT code (1 atoms): 9 s on 8 vCPUs (AMD EPYC).", "RPBE points that settle a minimum, and its search for lower states, in the DFT code (65 atoms): 245 s on 16 vCPUs (AMD EPYC).", "RPBE points that settle a saddle, and its search for lower states, in the DFT code (65 atoms): 747 s on 16 vCPUs (Intel Xeon)."]}